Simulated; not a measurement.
{"formula": "Bi2Cu2O2SeS", "space_group": "P4mm", "property": "second-order optical susceptibility", "method": {"name": "r²SCAN perturbation theory to third order, for the electrons at low frequency with the ions held", "program": "The DFT code for the response for the crystal's structure, with our own scripts for the figures over directions", "known_error": "In our tests on CdTe, ZnGeP₂, GaAs and ZnO, whose gaps in r²SCAN are under 1.5 eV, the largest entries were 1.2, 1.2, 1.35 and 3.2 times those measured with infrared light (ZnO's by Zu et al., arXiv:2304.14532), and a smaller entry was far rougher."}, "notes": ["The response has local fields but no excitons, and keeps r²SCAN's own gap, which is about 0.7 eV on its k-mesh, though a mesh can miss the band edges.", "d is half of χ⁽²⁾, in Voigt's notation with x, y and z along a, b and c. Symmetry, and Kleinman's at low frequency, gives the entries that aren't listed, and all change sign in the inverted crystal.", "A powder's d is Kurtz and Perry's root mean square over orientations, which ignores phase matching. The largest d is a size, without its sign.", "Copper's filled 3d levels lie too high in r²SCAN, which often makes the gap far too narrow, so the electrons' response may be several times too large.", "If spin–orbit coupling, which this response leaves out, makes the real gap narrower than r²SCAN's is without it, the electrons' response is probably larger, and if it closes or inverts the gap these values don't hold.", "Where a cation has a lone pair, as Pb, Bi and Sn can, r²SCAN can greatly overstate the polar distortion, as it did in PbTiO₃ and Sn₂P₂S₆.", "The tests that give the known error had no compound of Bi.", "The remaining notes are on the crystal's structure and ground state.", "The ground state's two gaps alone don't show whether spin–orbit coupling has inverted the bands.", "r²SCAN puts Cu's and Ag's filled d levels too high, so such a compound's gap is typically 0.6 to 1.1 eV too narrow, and can close.", "With spin–orbit coupling a gap in r²SCAN is usually too narrow, unless the bands are inverted, so it needn't be nearer the real one than the gap without."], "structure": {"cell": {"a": 3.891, "c": 8.831}, "sites": [["Bi", "1a", 0, 0, 0], ["Bi", "1b", 0.5, 0.5, 0.2859], ["Cu", "2c", 0.5, 0, 0.6604], ["O", "2c", 0.5, 0, 0.1394], ["Se", "1a", 0, 0, 0.4735], ["S", "1b", 0.5, 0.5, 0.8097]], "relaxed_in": "r²SCAN", "starting_structure": "a calculated one from the Open Quantum Materials Database"}, "values": {"powder_d_pm_per_V": 2.34, "largest_d_with_pump_and_harmonic_polarised_alike_pm_per_V": 5.6, "light_polarised_for_that_d": "along c", "d_pm_per_V": {"d33": -5.6, "d31": 1.27}, "refractive_indices_for_light_polarised": {"across c": 3.515, "along c": 3.275}, "miller_ratio_pm_per_V": 0.002}, "ground_state": {"method": "r²SCAN", "program": "dft", "energy_above_hull_meV_per_atom": 0, "magnetic_order": "none"}, "notes_on_the_results": {"notes": ["Miller's ratio is the powder's d over the cube of the mean linear susceptibility. The run bounds its own numerical error at 0.08 pm/V in an entry of d, which leaves out the errors of the cutoff and the PAW data.", "The structure was relaxed with older ones."]}, "run_times": {"this_property": ["r²SCAN DFPT Raman tensors and χ⁽²⁾ with their ground state (8 atoms, 108 k-points, further k-points of its own for the field's response): 11 min on 16 vCPUs (Intel Xeon)."]}}